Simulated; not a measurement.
{"formula": "Sr2InNbO6", "space_group": "P2_1/c", "property": "point defect", "of": {"defect": "Mg on In's site"}, "method": {"name": "r²SCAN supercell at one k-point, searched from several starting structures in PBEsol, relaxed in VASP, given its energies by single points in our DFT code, corrected for its size, and set against HSE06's band edges", "program": "VASP 6.6.1 for the supercells' structures, with our DFT code for their energies, our DFT code for the band edges and the permittivity, and pydefect 0.10.1 for the correction", "known_error": "Twenty-four acceptors' levels were 0.26 eV from measured ones on average, and mostly too deep, and localised holes were up to 0.8 eV too deep; formation energies were 0.5 eV off for Schottky and Frenkel pairs, nearly all in halides, and a like calculation of neutral oxygen vacancies was 0.8 eV off. All those tests but the oxygen vacancies' had VASP's energies for the supercells, and not our DFT code's. The cells weren't relaxed again in our DFT code, which would usually change the energies only slightly. A capture's relaxation and emission peak are more sensitive to that."}, "notes": ["Charges from +3 to −1 were calculated, in a supercell of 80 atoms whose images lie 11.5 Å apart. There, at one mean-value k-point, away from Γ, VASP relaxed 15 defect structures with PBEsol, and then, with r²SCAN, the best at each charge that the defect held. A relaxation stops, often at its first step in the second functional, once it is predicted to gain under 4 meV more in the first or 8 meV in the second, and that gain is counted. One that runs out of steps may have up to 50 meV left. The size correction (after Kumagai and Oba) uses a static permittivity of 23 to 26 by axis.", "Only the nearest neighbours are listed, so longer bonds may be left out. In such a compound of Nb, HSE06's gap may be too wide as well as too narrow, and the levels' depths err with it. The edges' error also passes into the formation energies of charged states, and of those with a shallow or localised carrier.", "The remaining notes are on the crystal's structure and ground state.", "In a wide-gap oxide of Ti, V, Nb, Ta, Mo or W, the gap in r²SCAN is typically 0 to 15% below the measured edge of absorption, by our tests."], "caution": "Some of these results are doubtful; see the notes after them.", "structure": {"cell": {"a": 5.734, "b": 5.769, "c": 9.947, "beta": 125.29}, "sites": [["Sr", "4e", 0.2435, 0.0303, 0.7496], ["In", "2a", 0, 0, 0], ["Nb", "2d", 0.5, 0, 0.5], ["O", "4e", 0.1909, 0.206, 0.4646], ["O", "4e", 0.2579, 0.7257, 0.4623], ["O", "4e", 0.33, 0.0162, 0.2605]], "relaxed_in": "r²SCAN", "starting_structure": "a measured one from the Crystallography Open Database"}, "values": {"host_band_gap_eV": 5.28, "stable_charges": null, "transition_levels": [{"charges": "+2/0", "above_valence_band_eV": null, "below_conduction_band_eV": null}, {"charges": "0/-1", "above_valence_band_eV": null, "below_conduction_band_eV": null}], "formation_energy_with_fermi_level_at_valence_band_top_eV": {"+2": null, "+1": null, "0": 1.35, "-1": 2.29}, "formation_energy_with_fermi_level_in_mid_gap_eV": -0.34, "growth_for_these_energies": {"favours_the_defect": "most", "chemical_potentials_from_elements_at_0_K_eV": {"Mg": -4.89, "In": -3.22}, "in_equilibrium_with": ["O₂ gas at 1000 K and 1 bar", "solid SrIn₂O₄ from the Materials Project", "solid SrO from the Materials Project", "solid Sr₃MgNb₂O₉ from our own calculations"]}, "unpaired_electrons": {"+2": null, "0": 1, "-1": 0}, "capture_of_a_carrier": {"charge_before": 0, "captures": "electron", "zero_phonon_line_eV": 4.33, "relaxation_energy_eV": 1.24, "mean_phonon_energy_meV": 51, "huang_rhys_factor": 24.5, "classical_barrier_to_nonradiative_capture_eV": 1.91, "emission_peak_if_radiative_eV": 3.08, "emission_width_at_300_K_eV": 0.68}}, "ground_state": {"method": "r²SCAN", "program": "our DFT code", "energy_above_hull_meV_per_atom": 0, "magnetic_order": "none"}, "notes_on_the_results": {"notes": ["Aligned by the mean electrostatic potential, HSE06's valence-band top lies 0.75 eV below r²SCAN's, and its conduction-band bottom 0.35 eV above r²SCAN's, whose gap is 4.18 eV with the supercell's settings. Unless it is said below, a deep level stays put while those edges move, so its depth changes by that edge's shift.", "The formation energies and levels are from single points in our DFT code with r²SCAN, at the same k-point, on the structures that VASP relaxed: the perfect cell's and the defect's at charges of +3, +2, +1, 0 and −1, and also as the trapped hole distorts it. The elements' energies are our DFT code's too, as the chemical potentials are. The structures, the spins, the orbitals that decide which states count and the relaxation that follows a capture are VASP's. So are r²SCAN's own gap and band edges above, and the energy by which the perfect crystal traps a carrier, which therefore compares only roughly with the energies here.", "At the level (0/−1) the hole is localised on a single O (one with 1 Mg, 1 Nb and 4 Sr neighbours). Its energy is taken from the orbital that it empties, in the distorted cell with that orbital filled, since r²SCAN would spread it out, and moves with the valence-band top from r²SCAN to HSE06.", "At a charge of −1, it has 6 O at 2.11 Å, where In had 6 O at 2.16 Å. At a charge of +2, with one unpaired electron and 63% of the atoms' spin on two O, it has 6 O at 1.92 to 2.21 Å, where In had 6 O at 2.16 Å, and lies 0.3 Å off the site, and one O atom has moved 1.3 Å off its site, and two O have formed a bond of 1.41 Å. At a charge of 0 the defect has the localised hole. 72% of its orbital is on one O, with 9% on another O nearby. The first O's bond to Nb, of 1.97 Å, lengthens by 0.25 Å, its bond to Mg, of 2.10 Å, hardly changes, and its 4 bonds to Sr, of 2.52 to 3.12 Å, lengthen by between 0.01 and 0.08 Å.", "At a charge of 0 the defect can capture an electron from the conduction-band bottom, which frees 4.33 eV. The atoms then move, by 2.9 amu^½ Å in mass-weighted distance, and give 1.24 eV to phonons, so the emission peaks at 3.08 eV. Of that relaxation, 0.36 eV is the correction for the cell's size, mostly for the ions' polarisation beyond it. The motion and its forces are only those within the cell. By the forces that set off that motion, the phonons' mean energy is 51 meV, and so the Huang–Rhys factor is 25. That makes the band 0.59 eV wide at half its height in the cold, and 0.68 eV at 300 K. The two states' parabolas cross 1.9 eV up, which is the classical barrier to capture without light. Any error in HSE06's gap passes into these energies. Stiff modes rule the phonons' mean energy, so the Huang–Rhys factor is a lower bound. The electron is taken from its band's edge, though by this method it first traps itself in this crystal, by 0.60 eV, which would lower the zero-phonon line by as much. In our tests in GaN, this method's emission peaks were 0.15 to 0.9 eV too low.", "By this method a hole also traps itself in the perfect crystal, by 0.59 eV, so no more than the rest of its depth binds it to the defect.", "O₂ is taken as no richer than at 1000 K and 1 bar, and all else is at 0 K. With the Fermi level near enough to the valence-band top, or less than 2.98 eV below the conduction-band bottom, its energy is below zero, so it would form until it had pushed the Fermi level back.", "With two or more holes, this defect may have a lower structure than the search found, since two O atoms can then bond, and not every pair was tried. So the values that this is likeliest to change aren't given, and the others are for the structures that were found.", "At one or more charges, the potentials at the distant atoms, on which the correction for the supercell's size is aligned, disagree among themselves. So that correction is unusually uncertain there, and the values that it's likeliest to spoil aren't given.", "The remaining notes are on the crystal's structure and ground state.", "Learned potentials relaxed some other structures of this formula and put them higher, and DFT didn't calculate them, so one may still be lower."]}, "run_times": {"this_property": ["Our DFT code, r²SCAN single point, 8 runs: from 15 s (20 atoms, 36 k-points) to 2.0 min (80 atoms, 1 k-point, spin-polarised, charged cell) on 4 vCPUs, summing to 9.4 min.", "Our DFT code, HSE06 single point with band energies (20 atoms, 24 k-points, bands at 5 k-points): 77 s on 16 vCPUs (AMD EPYC).", "Our DFT code, r²SCAN single point with band energies, 2 runs (20 atoms, 64 k-points): 15 s (bands at 4 k-points) and 22 s (bands at 14 k-points) on 4 vCPUs.", "Our DFT code, r²SCAN DFPT Γ-point phonons, permittivity and Born charges with their ground state (20 atoms, 36 k-points, further k-points of its own for the field's response): 1.8 min on 16 vCPUs (Intel Xeon).", "pydefect, finite-size charge corrections, 21 runs: 2 to 5 s each on 4 vCPUs, summing to 59 s.", "Its runs, timed or not, include those on the perfect crystal, and any on an element, but not those behind its hull of competing phases."]}}